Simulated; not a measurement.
{"formula": "CaPdN", "space_group": "P4_2/mmc", "property": "relaxed structure and formation energy", "method": {"name": "r²SCAN", "program": "dft", "known_error": "On compounds other than oxides and halides in our tests, it missed measured formation enthalpies by 0.06 eV per atom and volumes by 1.6% on average. Its competing phases and elements may have used any of our builds. Put on one zero, their energies agreed within 0.13 meV per atom in nine of ten, but about one magnetic run in fifty ended in another state."}, "notes": ["A learned potential took the relaxation's first steps, and DFT finished it. No distortion of lower symmetry was looked for, except any that an order of spins or orbitals brings, so the crystal may be unstable against one.", "The hull is built from a list of measured and predicted phases of these elements, in the same method. Most of those were relaxed by a learned potential and then loosely by DFT, which in a few left the potential's cell as it was.", "In our tests the cohesive energies of 22 transition metals missed by 0.4 eV per atom on average, and a compound carries its elements' errors in proportion.", "The states at the Fermi level are averaged over about 0.1 eV.", "The formation energy is relative to fcc Ca, fcc Pd (ferromagnetic in r²SCAN, unlike the real metal; the moments lower that metal by about 10 meV per Pd atom) and N₂ molecules.", "Our list of phases has no other structure of this formula, so none was compared."], "values": {"formation_energy_eV_per_atom": -0.628, "energy_above_hull_meV_per_atom": 54, "cohesive_energy_eV_per_atom": 4.28, "band_gap_eV": 0.0, "states_at_fermi_level_per_eV_per_atom": 0.41, "unenhanced_sommerfeld_coefficient_mJ_per_K2_per_mol_of_atoms": 0.97, "density_g_per_cm3": 5.34, "volume_Å3_per_atom": 16.63, "magnetic_order": "none", "dimensions_of_bonding": 3, "is_polar": false, "nearest_neighbours_Å": {"Pd–N": 1.91, "Ca–N": 2.57}, "neighbours": {"Ca": "4 N at 2.57 Å and 8 Pd at 3.20 Å [CaN₄ tetrahedron, angles 96 to 117°]", "Pd": "2 N at 1.91 Å (180° apart) and 8 Ca at 3.20 Å", "N": "2 Pd at 1.91 Å (180° apart) and 4 Ca at 2.57 Å [NPd₂Ca₄ octahedron, angles 84 to 96°]"}, "shortest_distances_of_other_pairs_Å": {"Ca–Ca": 3.43, "Pd–Pd": 3.43}, "lowest_mixture_of_other_formulas": [{"formula": "CaN2", "space_group": "I4/mmm", "share_of_atoms": 0.5, "formation_energy_eV_per_atom": -0.648, "structure_is_from": "the Materials Project"}, {"formula": "CaPd2", "space_group": "Fd-3m", "share_of_atoms": 0.5, "formation_energy_eV_per_atom": -0.716, "structure_is_from": "the Materials Project"}], "energy_above_that_mixture_meV_per_atom": 54}, "structure": {"cell": {"a": 3.814, "c": 6.862}, "sites": [["Ca", "2e", 0, 0, 0.25], ["Pd", "2b", 0.5, 0.5, 0], ["N", "2c", 0, 0.5, 0]], "relaxed_in": "r²SCAN", "before_relaxation": {"source": "a calculated one from the Alexandria database", "space_group": "P4_2/mmc", "cell": {"a": 3.848, "c": 6.931}, "sites": [["Ca", "2e", 0, 0, 0.25], ["Pd", "2b", 0.5, 0.5, 0], ["N", "2c", 0, 0.5, 0]]}}, "notes_on_the_results": {"notes": ["Through its 4 N, Ca shares edges with 2 Ca, and corners with 8 Ca (Ca–N–Ca 96 to 180°). That count leaves out Pd.", "The relaxed crystal is itself among the listed phases, one built by analogy with a form of CaNiN.", "No lower state came from starting with parallel or opposed spins."]}, "run_times": {"relaxation_and_ground_state": ["The learned potential PET-MAD, first guess at the structure, which DFT may not use (6 atoms): 13 s on 4 vCPUs (AMD EPYC).", "r²SCAN single point, 13 runs: from 6 s (6 atoms, 392 k-points, light settings) to 34 s (12 atoms, 192 k-points, spin-polarised, light settings) on 4 vCPUs (AMD EPYC), summing to 3.0 min.", "r²SCAN relaxation (6 atoms, 384 k-points, 5 steps): 12 s on 4 vCPUs (AMD EPYC).", "r²SCAN single point with band energies (6 atoms, 400 k-points, bands at 209 k-points): 13 s on 4 vCPUs (AMD EPYC).", "Together these used 14 vCPU-minutes."]}}